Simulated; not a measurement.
{"formula": "PrTbNBr3", "space_group": "C2/m", "property": "relaxed structure and formation energy", "method": {"name": "r²SCAN+rVV10", "program": "our DFT code"}, "notes": ["A learned potential took the relaxation's first steps, and DFT finished it. No distortion of lower symmetry was looked for, except any that an order of spins or orbitals brings, so the crystal may be unstable against one.", "The hull is built from a list of measured and predicted phases of these elements, in the same method. Most of those were relaxed by a learned potential and then loosely by DFT, which in a few left the potential's cell as it was.", "A label such as Br1 counts that element's sites, in the structure's order.", "Our list of phases has no other structure of this formula, so none was compared.", "Pr and Tb are calculated as trivalent, with their 4f electrons held in the core, so those moments and levels are left out. Their PAW files are pslibrary's, regenerated with an added f projector that was set by agreement with VASP.", "Holding 4f in the core leaves false steps in formation energy from one lanthanide to the next. The energy above the hull mostly cancels these steps. A frozen 4f shell overstates the lanthanides' contraction. In our r²SCAN tests against measured cells, insulators' volumes were typically 2% too large with Pr or Nd and 1 to 2% too small with Dy to Tm, against 0.5% too large with Y, La or Lu.", "The gap in r²SCAN+rVV10 is usually too narrow, but the 4f levels that are left out, above all Pr's and Tb's, can really lie inside a wide gap, and make the real one narrower still."], "structure": {"cell": {"a": 16.808, "b": 3.989, "c": 11.168, "beta": 119.91}, "sites": [["Pr", "4i", 0.1347, 0, 0.2878], ["Tb", "4i", 0.4176, 0, 0.0439], ["N", "4i", 0.4291, 0, 0.8513], ["Br", "4i", 0.0557, 0, 0.7489], ["Br", "4i", 0.2241, 0, 0.1118], ["Br", "4i", 0.3424, 0, 0.4834]], "relaxed_in": "r²SCAN+rVV10", "before_relaxation": {"source": "a calculated one from the Open Quantum Materials Database", "space_group": "C2/m", "cell": {"a": 18.12, "b": 4.011, "c": 11.683, "beta": 123.2}, "sites": [["Pr", "4i", 0.1362, 0, 0.2852], ["Tb", "4i", 0.4243, 0, 0.041], ["N", "4i", 0.4281, 0, 0.8516], ["Br", "4i", 0.0446, 0, 0.7548], ["Br", "4i", 0.215, 0, 0.1119], ["Br", "4i", 0.336, 0, 0.4887]]}}, "values": {"formation_energy_eV_per_atom": -2.114, "energy_above_hull_meV_per_atom": 20, "band_gap_eV": 2.04, "gap_is_direct": false, "least_direct_gap_eV": 2.65, "density_g_per_cm3": 5.66, "volume_Å3_per_atom": 27.04, "magnetic_order_without_4f_moments": "none", "dimensions_of_bonding": 3, "is_polar": false, "nearest_neighbours_Å": {"Tb–N": 2.24, "Pr–N": 2.43, "Tb–Br": 2.92, "Pr–Br": 3.01}, "neighbours": {"Pr": "2 N at 2.43 Å (111° apart) and 5 Br at 3.01 to 3.11 Å", "Tb": "2 N at 2.24 and 2.25 Å (83° apart), 5 Br (4 at 2.92 and 1 at 3.69 Å) and 1 Tb at 3.37 Å", "N": "2 Tb at 2.24 and 2.25 Å and 2 Pr at 2.43 Å", "Br1": "2 Tb at 2.92 Å and 1 Pr at 3.02 Å", "Br2": "3 Tb (2 at 2.92 and 1 at 3.69 Å) and 1 Pr at 3.01 Å", "Br3": "3 Pr (1 at 3.06 and 2 at 3.11 Å)"}, "shortest_distances_of_other_pairs_Å": {"Pr–Tb": 3.85, "Pr–Pr": 3.99}, "lowest_mixture_of_other_formulas": [{"formula": "PrBr3", "space_group": "P6_3/m", "share_of_atoms": 0.667, "formation_energy_eV_per_atom": -2.19, "structure_is_from": "the Materials Project"}, {"formula": "TbN", "space_group": "Fm-3m", "share_of_atoms": 0.333, "formation_energy_eV_per_atom": -2.023, "structure_is_from": "the Materials Project"}], "energy_above_that_mixture_meV_per_atom": 20}, "notes_on_the_results": {"notes": ["Through its 2 N and 5 Br, Pr shares edges with 4 Pr and 4 Tb, and a corner with 1 Tb. Through its 2 N and 5 Br, Tb shares edges with 4 Pr and 5 Tb, and a corner with 1 Pr.", "The crystal's strongest bonds, judged by their lengths, formed layers before its relaxation, and now form a three-dimensional network. A bond that joins them, Tb–Br, has shortened from 4.30 to 3.69 Å.", "The formation energy is relative to double hcp Pr, hcp Tb (taken without spin, though weak 5d moments would lower that metal by about 20 meV per atom in r²SCAN with 4f frozen), N₂ molecules and solid Br₂.", "No moments survive from a start with parallel spins.", "The band gap is indirect, from the zone-boundary point k = (0.5, 0.5, 0) to the zone-boundary point k = (1, 0, 0). The least direct gap lies at the zone-boundary point k = (1, 0, 0). Here k is in the reciprocal axes of the conventional cell."], "on_the_method": {"known_error": "On compounds with a large volume per atom in our tests, it missed measured formation enthalpies by 0.06 eV per atom and volumes by 1.7% on average. Its competing phases and elements may have used any of our builds. Put on one zero, their energies agreed within 0.13 meV per atom in nine of ten, but about one magnetic run in fifty ended in another state."}}, "run_times": {"relaxation_and_ground_state": ["The learned potential PET-OMat, first guess at the structure, which DFT may not use (12 atoms): 14 s on 4 vCPUs (AMD EPYC).", "Our DFT code, r²SCAN+rVV10 single point (12 atoms, 24 k-points, spin-polarised): 30 s on 4 vCPUs (Intel Xeon).", "Our DFT code, r²SCAN+rVV10 relaxation, 3 runs (12 atoms): from 6 s (36 k-points, 2 steps) to 17 s (24 k-points, 8 steps) on 16 vCPUs, summing to 34 s.", "Our DFT code, r²SCAN+rVV10 single point with band energies (12 atoms, 36 k-points, bands at 60 k-points): 9 s on 16 vCPUs (Intel Xeon).", "Our DFT code, r²SCAN+rVV10 single point with band energies (12 atoms, 36 k-points, bands at 13 k-points): 22 s on 4 vCPUs (Intel Xeon).", "Together these used 16 vCPU-minutes."]}}